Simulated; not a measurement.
{"formula": "SrAu", "space_group": "P2_1/m", "property": "relaxed structure and formation energy", "method": {"name": "r²SCAN", "program": "dft", "known_error": "On alloys and other crystals with few anions or none in our tests, it missed measured formation enthalpies by 0.05 eV per atom and volumes by 1.5% on average. Its competing phases and elements may have used any of our builds. Put on one zero, their energies agreed within 0.13 meV per atom in nine of ten, but about one magnetic run in fifty ended in another state."}, "notes": ["The values with spin–orbit coupling rest on a further run, with no atom moved. All the others leave it out.", "The hull is built from a list of measured and predicted phases of these elements, in the same method. Most of those were relaxed by a learned potential and then loosely by DFT, which in a few left the potential's cell as it was.", "In our tests the cohesive energies of 22 transition metals missed by 0.4 eV per atom on average, and a compound carries its elements' errors in proportion.", "The states at the Fermi level are averaged over about 0.1 eV.", "A label such as Sr1 counts that element's sites, in the structure's order.", "The formation energy is relative to fcc Sr (ferromagnetic in r²SCAN, unlike the real metal; the moments lower that metal by about 8 meV per Sr atom) and fcc Au."], "structure": {"cell": {"a": 6.182, "b": 4.726, "c": 40.369, "beta": 94.25}, "sites": [["Sr", "2e", 0.0279, 0.25, 0.0862], ["Sr", "2e", 0.4587, 0.25, 0.8861], ["Sr", "2e", 0.555, 0.25, 0.5863], ["Sr", "2e", 0.6513, 0.25, 0.2864], ["Sr", "2e", 0.654, 0.25, 0.7863], ["Sr", "2e", 0.7503, 0.25, 0.4863], ["Sr", "2e", 0.7365, 0.25, 0.9863], ["Sr", "2e", 0.8467, 0.25, 0.1863], ["Sr", "2e", 0.8351, 0.25, 0.6861], ["Sr", "2e", 0.9312, 0.25, 0.3861], ["Au", "2e", 0.0418, 0.25, 0.5577], ["Au", "2e", 0.1382, 0.25, 0.2577], ["Au", "2e", 0.1402, 0.25, 0.7578], ["Au", "2e", 0.2232, 0.25, 0.9577], ["Au", "2e", 0.2363, 0.25, 0.4579], ["Au", "2e", 0.3323, 0.25, 0.1577], ["Au", "2e", 0.3217, 0.25, 0.6579], ["Au", "2e", 0.4176, 0.25, 0.3579], ["Au", "2e", 0.5138, 0.25, 0.0578], ["Au", "2e", 0.9455, 0.25, 0.8578]], "relaxed_in": "r²SCAN", "before_relaxation": {"source": "a measured one from the Crystallography Open Database", "space_group": "P2_1/m", "cell": {"a": 6.192, "b": 4.697, "c": 40.13, "beta": 94.21}, "sites": [["Sr", "2e", 0.015, 0.25, 0.085], ["Sr", "2e", 0.469, 0.25, 0.8851], ["Sr", "2e", 0.553, 0.25, 0.5869], ["Sr", "2e", 0.642, 0.25, 0.2857], ["Sr", "2e", 0.653, 0.25, 0.7858], ["Sr", "2e", 0.735, 0.25, 0.4838], ["Sr", "2e", 0.739, 0.25, 0.9851], ["Sr", "2e", 0.847, 0.25, 0.1863], ["Sr", "2e", 0.851, 0.25, 0.6876], ["Sr", "2e", 0.934, 0.25, 0.3865], ["Au", "2e", 0.043, 0.25, 0.5558], ["Au", "2e", 0.127, 0.25, 0.2567], ["Au", "2e", 0.131, 0.25, 0.7572], ["Au", "2e", 0.226, 0.25, 0.9599], ["Au", "2e", 0.252, 0.25, 0.4588], ["Au", "2e", 0.338, 0.25, 0.158], ["Au", "2e", 0.347, 0.25, 0.6581], ["Au", "2e", 0.419, 0.25, 0.3563], ["Au", "2e", 0.501, 0.25, 0.0581], ["Au", "2e", 0.947, 0.25, 0.8588]]}}, "values": {"formation_energy_eV_per_atom": -0.822, "energy_above_hull_meV_per_atom": 0, "cohesive_energy_eV_per_atom": 3.43, "band_gap_eV": 0.0, "states_at_fermi_level_per_eV_per_atom": 0.49, "unenhanced_sommerfeld_coefficient_mJ_per_K2_per_mol_of_atoms": 1.16, "density_g_per_cm3": 8.03, "volume_Å3_per_atom": 29.41, "magnetic_order": "none", "formation_energy_with_spin_orbit_eV_per_atom": -0.818, "band_gap_with_spin_orbit_eV": 0.0, "states_at_fermi_level_with_spin_orbit_per_eV_per_atom": 0.51, "dimensions_of_bonding": 3, "is_polar": false, "nearest_neighbours_Å": {"Au–Au": 2.96, "Sr–Au": 3.26}, "neighbours": {"Sr1, Sr2, Sr3, Sr4, Sr5, Sr6, Sr7, Sr8, Sr9 and Sr10": "7 Au at 3.26 to 3.34 Å and 6 Sr at 3.98 to 4.11 Å", "Au1, Au2, Au3, Au4, Au5, Au6, Au7, Au8, Au9 and Au10": "2 Au at 2.96 Å (106° apart) and 7 Sr at 3.26 to 3.34 Å"}, "lowest_mixture_of_other_formulas": [{"formula": "Sr5Au6", "space_group": "Cmmm", "share_of_atoms": 0.55, "formation_energy_eV_per_atom": -0.813, "structure_is_by_analogy": true}, {"formula": "Sr5Au4", "space_group": "Pnma", "share_of_atoms": 0.45, "formation_energy_eV_per_atom": -0.751, "structure_is_by_analogy": true}], "energy_above_that_mixture_meV_per_atom": -36}, "measured": ["Measured at an unlisted temperature: a = 6.192 Å, b = 4.697 Å, c = 40.130 Å and β = 94.21° (Fornasini, Journal of Solid State Chemistry, 1985; COD 1510308). The relaxed volume is 1.1% larger. In the measured cell, the relaxed fractional coordinates put every atom within 0.16 Å of its measured place. One Au atom's 2 nearest Au in the measured crystal lie at a mean of 2.84 Å, and in the relaxed one the same atoms lie at a mean of 2.96 Å. Either the calculation or the measurement may be at fault, since published coordinates are often much less sure than the cell.", "Measured: volume 29.10 Å³/atom (diffraction)."], "notes_on_the_results": {"notes": ["DFT reaches this structure both by itself and after a learned potential has taken the relaxation's first steps. No distortion of lower symmetry was looked for, except any that an order of spins or orbitals brings, so the crystal may be unstable against one.", "Another structure of this formula, one built by analogy with a form of EuAu, in space group Pnma, is level with the crystal, and has nearly the same volume.", "The relaxed crystal is itself among the listed phases, one from the Materials Project, and the Materials Project or the COD lists a sample in its space group.", "No lower state came from starting with parallel or opposed spins."]}, "run_times": {"relaxation_and_ground_state": ["The learned potential PET-MAD, first guess at the structure, which DFT may not use (40 atoms): 12 s on 4 vCPUs (Intel Xeon).", "r²SCAN single point, 18 runs: from 23 s (40 atoms, 40 k-points, light settings) to 3.0 min (80 atoms, 40 k-points, spin-polarised, light settings) on 16 vCPUs (AMD EPYC), summing to 19 min.", "r²SCAN relaxation, 3 runs (40 atoms, 4 steps): from 33 s (24 k-points) to 85 s (80 k-points) on 16 vCPUs (AMD EPYC), summing to 3.1 min.", "r²SCAN single point with band energies (40 atoms, 50 k-points, bands at 84 k-points): 1.8 min on 16 vCPUs (AMD EPYC).", "r²SCAN single point with density of states (40 atoms, 30 k-points, 240-point k-mesh for the density of states): 1.7 min on 16 vCPUs (AMD EPYC).", "r²SCAN+SOC single point with density of states (40 atoms, 30 k-points, 240-point k-mesh for the density of states): 6.1 min on 16 vCPUs (AMD EPYC).", "Together these used 8.4 vCPU-hours."]}}